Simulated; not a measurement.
{"film": "amorphous In–Ga–Zn oxide (In:Ga:Zn = 5:1:3)", "defect": "one added H", "method": "Plane-wave PAW DFT in VASP 6.6.1, with the potentials In_d, Ga_d_GW, Zn, O and H, at 450 eV, in a periodic amorphous cell of about 72 metal atoms, made self-consistent at the one k-point (¼, ¼, ¼). Each run begins with a rough one in PBEsol, which in a charged cell gives a BRMIX warning, as it starts from neutral atoms. Every run is a single point at a structure that r²SCAN relaxed in our DFT code, in a cell that a learned potential had quenched. A defect's structure is a minimum from a search about one site. It needn't be the lowest there, nor its charge the stable one. The cell has one defect for about 100 O, and a uniform background cancels any charge. Its O are matched to the perfect film's by the least movement, which also names any vacant site, and a distance from the defect is from the nearest of that site and its H. r²SCAN and LAK are meta-GGAs, and HSE06 is a screened hybrid. A quadrupole coupling, as NMR sees it, is C_Q = eQV_zz/h, where V_zz is the largest principal value in size of the electric field gradient at the nucleus, with the atoms at rest and no spin. η is that tensor's asymmetry, from 0 to 1, and near 1 the sign of C_Q means little. Q is 2.85783 for ²H, −25.58 for ¹⁷O, 772 for ¹¹⁵In, 107 for ⁷¹Ga and 122 for ⁶⁷Zn, in mb (Pyykkö, Mol. Phys. 116, 1328, 2018), the last good to 8%. The cores are frozen, so their polarisation is left out. The atoms described are any H, any hydroxyl's O, the nearest metal to any H on metal and, where electrons are trapped, the nearby metal or pair of metals whose spheres gain most s electrons in r²SCAN. Beside an H, those must also match the metals that hold the electrons in our DFT code. If that leaves no O or no metal, the most changed one is added, which is that within 4 Å whose 1s level the defect moves most, up or down. In, Ga and Zn count as bonded to O within 2.65, 2.35 and 2.5 Å, and to H within 2.45, 2.2 and 2.25, and H to O within 1.3.", "film's_making": "The film is modelled by 6 cubic, periodic and stoichiometric cells of 168 atoms, with no surface and no hydrogen of their own. A learned potential cooled each from a melt, at 10 K/ps from 1,900 to 700 K, at no pressure. 2 more of this film's cells were dropped for beginning to crystallise. r²SCAN relaxed the cells to zero pressure, though a cube keeps a shear stress of about 1 GPa, and aged them: it put a vacancy (neutral, and +2) or a proton at each O, or a hydride beside each metal atom, relaxed, undid that and relaxed again, and kept any form that was over 0.04 eV lower with no O–O or metal–metal bond. A wider search can still find lower ones. A sputtered or ALD film isn't made so, and its structure may differ.", "known_errors": "Against PySCF's r²SCAN with all electrons in 11 small molecules, the gradients at In, Ga and Zn were on average 10 to 12% too small with the usual potentials, and 2 to 4% with semicore ones, which free the next s and p shells. With either they were about 4% too small at O, and 3% too large at H. In four cells of amorphous InGaZnO₄, semicore potentials raised In's by 10%, Ga's by 9% and Zn's by 4%. No value here is corrected for that. In five defects' cells with the usual potentials, a cutoff of 600 eV or four k-points moved an element's in r²SCAN by under 1% on average. No larger cell was tried, and no second code has repeated a film.", "lab_check": "Against seven measured couplings of Zn, Ga and O in crystalline oxides and hydroxides, r²SCAN's median miss was 20%, which misses our bar of 15%, LAK's 20% and HSE06's 18%. r²SCAN's were 20 to 26% too small at three Ga, 43% at the one Zn, and up to 17% too large at three O. With semicore potentials, which we tried afterwards, its median miss was 18%. We found none at In or H, or in a film.", "series": "Quadrupole couplings: added H atoms in amorphous In–Ga–Zn oxide (In:Ga:Zn = 5:1:3)", "cell": {"name": "cell 1, site 118", "atoms_with_no_defect": "In40 Ga8 Zn24 O96", "side_Å": 12.89, "film's_density_g/cm³": 6.31}, "charge": "−1", "hydrogen_is": "H on metal", "atoms_within_4_Å_of_the_defect_or_described_below,_by_their_numbers_in_this_cell,_xyz_in_Å": "H 168: 0.00 0.00 0.00; In 21: -0.48 1.48 0.87; In 34: 1.25 -1.15 -1.15; Zn 67: -1.79 -1.44 0.42; O 93: -0.78 -1.97 -1.11; O 92: 2.11 -0.93 0.90; O 109: -2.13 0.11 1.47; O 139: 0.33 0.17 -2.61; O 98: 1.68 2.09 -0.29; O 118: -0.98 2.54 -1.02; O 116: 0.13 1.01 2.90; In 35: 0.82 2.19 -2.22; In 14: -1.56 -0.90 -2.78; Zn 54: -1.01 -0.67 3.13; In 38: 3.26 0.81 0.16; O 159: -1.20 -2.41 2.08; O 132: 3.16 -0.34 -1.74; O 100: -3.15 0.18 -1.80; In 8: 2.06 0.19 3.02; O 145: 0.09 3.47 1.48; Zn 59: -2.43 2.11 -2.11; O 161: -2.53 2.79 1.25", "about_this_form": ["This form came from a search for H on metal, which usually isn't the lowest at this charge: in r²SCAN a hydroxyl beside a metal–metal bond is often lower.", "The film doesn't go back once this defect is undone, so its changes include a lasting rearrangement."], "nuclei": [{"nucleus": "²H of atom 168", "is": "an H on metal", "neighbours_(and_how_many_O_each_metal_has)": "In at 1.78 Å (6 O), In at 2.06 Å (5 O); nearest O at 2.39 and 2.47 Å", "C_Q_MHz": {"r²SCAN": 0.071, "LAK": 0.073, "HSE06": 0.072}, "η": {"r²SCAN": 0.18, "LAK": 0.19, "HSE06": 0.19}}, {"nucleus": "¹⁷O of atom 161", "is": "the most changed O within 4 Å", "neighbours_(and_how_many_O_each_metal_has)": "In at 2.06 Å (6 O), In at 2.08 Å (5 O), In at 2.09 Å (5 O), In at 2.46 Å (6 O)", "from_the_defect_Å": 3.97, "in_the_perfect_film": "In at 2.02 Å (6 O), In at 2.05 Å (5 O), In at 2.08 Å (6 O)", "moved_from_there_Å": 0.25, "in_the_perfect_film_in_r²SCAN": {"C_Q_MHz": 4.93, "η": 0.26}, "C_Q_MHz": {"r²SCAN": 3.55, "LAK": 3.26, "HSE06": 3.79}, "η": {"r²SCAN": 0.32, "LAK": 0.31, "HSE06": 0.3}}, {"nucleus": "¹¹⁵In of atom 21", "is": "the nearest metal to an H on metal", "neighbours": "O at 2.16, 2.18, 2.22, 2.23, 2.46 and 2.53 Å; H at 1.78 Å; nearest metal Zn at 2.97 Å", "from_the_defect_Å": 1.78, "in_the_perfect_film": "O at 2.13, 2.18, 2.20, 2.21, 2.24 and 2.34 Å; nearest metal Zn at 3.05 Å", "moved_from_there_Å": 0.41, "in_the_perfect_film_in_r²SCAN": {"C_Q_MHz": -164, "η": 0.89}, "C_Q_MHz": {"r²SCAN": -267, "LAK": -267, "HSE06": -278}, "η": {"r²SCAN": 0.83, "LAK": 0.83, "HSE06": 0.84}}], "other_atoms_within_4_Å": {"columns": "the atom (and its neighbours), its distance from the defect in Å, C_Q in MHz in the perfect film in r²SCAN, the same here in r²SCAN, LAK and HSE06, and η here in r²SCAN", "rows": ["In 34 (5 O and 1 H, was 5 O) 2.06 156 -134 -132 -142 0.83", "Zn 67 (4 O) 2.33 21.2 -24.0 -24.4 -25.0 0.55", "O 93 (In2Zn2) 2.39 1.39 1.98 1.93 2.02 0.58", "O 92 (In4) 2.47 2.69 3.55 3.42 3.67 0.74", "O 109 (In2Zn2) 2.59 -2.31 -1.26 1.14 -1.43 0.99", "O 139 (In3) 2.64 4.23 4.47 4.17 4.73 0.57", "O 98 (In4) 2.70 -1.89 3.12 2.96 3.30 0.76", "O 118 (In3Zn) 2.91 -1.71 1.40 -1.36 1.50 0.99", "O 116 (In2Zn2) 3.08 1.05 1.32 1.17 1.39 0.53", "In 35 (6 O) 3.23 102 108 107 113 0.71", "In 14 (6 O, was 5 O) 3.31 180 182 181 190 0.15", "Zn 54 (5 O) 3.35 17.9 9.8 10.1 10.2 0.73", "In 38 (6 O) 3.36 270 278 277 293 0.29", "O 159 (InZn3) 3.40 2.13 -2.34 -2.22 -2.43 0.80", "O 132 (In3Zn) 3.62 1.82 -2.15 -2.05 -2.26 0.98", "O 100 (In2Zn2) 3.63 2.45 -2.43 -2.28 -2.56 0.97", "In 8 (6 O) 3.66 226 181 180 190 0.94", "O 145 (In3Zn) 3.78 1.28 1.67 1.54 1.74 0.34", "Zn 59 (4 O) 3.85 42.4 -41.8 -42.2 -43.6 0.93"]}, "run_times": ["r²SCAN ground state, with core levels and field gradients, in VASP, 2 runs (168 to 169 atoms): 525 to 720 s each on 16 vCPUs (Intel Xeon).", "LAK ground state, with core levels and field gradients, in VASP (169 atoms): 1,006 s on 16 vCPUs (AMD EPYC).", "HSE06 ground state, with core levels and field gradients, in VASP (169 atoms): 3,526 s on 16 vCPUs (AMD EPYC)."]}